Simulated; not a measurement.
{"formula": "Zr2CuAg", "space_group": "Pmma", "property": "relaxed structure and formation energy", "method": {"name": "r²SCAN", "program": "dft", "known_error": "On alloys and other crystals with few anions or none in our tests, it missed measured formation enthalpies by 0.05 eV per atom and volumes by 1.5% on average. Its competing phases and elements may have used any of our builds. Put on one zero, their energies agreed within 0.13 meV per atom in nine of ten, but about one magnetic run in fifty ended in another state."}, "notes": ["A learned potential took the relaxation's first steps, and DFT finished it. No distortion of lower symmetry was looked for, except any that an order of spins or orbitals brings, so the crystal may be unstable against one.", "The hull is built from a list of measured and predicted phases of these elements, in the same method. Most of those were relaxed by a learned potential and then loosely by DFT, which in a few left the potential's cell as it was.", "In our tests the cohesive energies of 22 transition metals missed by 0.4 eV per atom on average, and a compound carries its elements' errors in proportion.", "The states at the Fermi level are averaged over about 0.1 eV.", "A label such as Zr1 counts that element's sites, in the structure's order.", "The formation energy is relative to ω-Zr (lower in r²SCAN than its usual form), fcc Cu and fcc Ag.", "Our list of phases has no other structure of this formula, so none was compared."], "values": {"formation_energy_eV_per_atom": -0.09, "energy_above_hull_meV_per_atom": 54, "cohesive_energy_eV_per_atom": 4.63, "band_gap_eV": 0.0, "states_at_fermi_level_per_eV_per_atom": 0.58, "unenhanced_sommerfeld_coefficient_mJ_per_K2_per_mol_of_atoms": 1.36, "density_g_per_cm3": 7.83, "volume_Å3_per_atom": 18.76, "magnetic_order": "none", "dimensions_of_bonding": 3, "is_polar": false, "nearest_neighbours_Å": {"Ag–Ag": 2.76, "Cu–Ag": 2.77, "Zr–Cu": 2.86}, "neighbours": {"Zr1": "3 Cu (2 at 2.86 and 1 at 2.94 Å), 2 Ag at 2.87 Å and 8 Zr (2 at 3.10, 2 at 3.13 and 4 at 3.40 Å)", "Zr2": "2 Cu at 2.87 Å, 3 Ag (2 at 2.89 and 1 at 2.95 Å) and 8 Zr (2 at 3.09, 2 at 3.10 and 4 at 3.40 Å)", "Cu": "2 Ag at 2.77 Å, 2 Cu at 2.79 Å and 5 Zr (2 at 2.86, 2 at 2.87 and 1 at 2.94 Å)", "Ag": "2 Ag at 2.76 Å, 2 Cu at 2.77 Å and 5 Zr (2 at 2.87, 2 at 2.89 and 1 at 2.95 Å)"}, "lowest_mixture_of_other_formulas": [{"formula": "ZrAg", "space_group": "P4/nmm", "share_of_atoms": 0.5, "formation_energy_eV_per_atom": -0.123, "structure_is_from": "the Materials Project"}, {"formula": "Zr7Cu10", "space_group": "Cmce", "share_of_atoms": 0.327, "formation_energy_eV_per_atom": -0.183, "structure_is_from": "the Materials Project"}, {"formula": "Zr2Cu", "space_group": "I4/mmm", "share_of_atoms": 0.173, "formation_energy_eV_per_atom": -0.128, "structure_is_from": "the Materials Project"}], "energy_above_that_mixture_meV_per_atom": 54}, "structure": {"cell": {"a": 4.824, "b": 4.806, "c": 6.473}, "sites": [["Zr", "2e", 0.25, 0, 0.1541], ["Zr", "2f", 0.25, 0.5, 0.851], ["Cu", "2e", 0.25, 0, 0.609], ["Ag", "2f", 0.25, 0.5, 0.396]], "relaxed_in": "r²SCAN", "before_relaxation": {"source": "a calculated one from the Open Quantum Materials Database", "space_group": "Pmma", "cell": {"a": 4.849, "b": 4.818, "c": 6.516}, "sites": [["Zr", "2e", 0.25, 0, 0.1524], ["Zr", "2f", 0.25, 0.5, 0.8528], ["Cu", "2e", 0.25, 0, 0.6117], ["Ag", "2f", 0.25, 0.5, 0.3956]]}}, "notes_on_the_results": {"notes": ["No lower state came from starting with parallel or opposed spins."]}, "run_times": {"relaxation_and_ground_state": ["The learned potential PET-MAD, first guess at the structure, which DFT may not use (8 atoms): 12 s on 4 vCPUs (AMD EPYC).", "r²SCAN single point, 9 runs (8 atoms): from 9 s (200 k-points, light settings) to 37 s (200 k-points, spin-polarised, light settings) on 4 vCPUs (Intel Xeon), summing to 3.5 min.", "r²SCAN single point, 2 runs (16 atoms, 100 k-points, spin-polarised, light settings): 13 to 16 s each on 16 vCPUs (Intel Xeon).", "r²SCAN relaxation (8 atoms, 240 k-points, 5 steps): 10 s on 16 vCPUs (Intel Xeon).", "r²SCAN single point with band energies (8 atoms, 294 k-points, bands at 264 k-points): 15 s on 16 vCPUs (Intel Xeon).", "Together these used 29 vCPU-minutes."]}}